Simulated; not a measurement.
{"formula": "Zr3FeIr2Ga2Al", "space_group": "Cm", "property": "Bader charges", "method": {"name": "r²SCAN, with Bader's analysis of the density", "program": "our DFT code", "known_error": "In our tests on over 100 crystals, our DFT code's and VASP's mean charges of an element differed by 0.01 e in the median, and by about 0.3 e at most, in perchlorates, where our DFT code's match a calculation with all the electrons."}, "notes": ["Sites are numbered by element in the order of the structure's list, and are given only where an element's atoms differ by 0.05 e or more.", "A Bader charge is not an oxidation state: in a salt it's usually smaller, and in an alloy it also counts how the atoms share the space.", "Our own script averages the atoms' charges, and gives any maximum of the density on a bond between two like atoms of a non-metal or metalloid to those atoms.", "Electrons between the atoms, as in an electride, count as an atom's unless the density has a maximum there.", "The values leave out spin–orbit coupling.", "The remaining notes are on the crystal's structure and ground state.", "r²SCAN puts the magnetic metals Cr, Fe and Co too low in energy beside many of their compounds, so one that has been made can seem unstable, most of all where that element is among its competing phases.", "r²SCAN can give a metal moments that are too large, or that the real one lacks, and can choose the wrong order."], "caution": "The crystal's structure or ground state is in some doubt; see the notes after the results.", "values": {"mean_charges_e": {"Zr": 1.62, "Fe": -1.05, "Ir": -2.22, "Ga": -0.28, "Al": 1.19}, "charges_of_unlike_sites_e": {"Ir1": -2.24, "Ir2": -2.18, "Ir3": -2.2, "Ir4": -2.25, "Al1": 0.99, "Al2": 1.4}, "mean_basin_volumes_Å3": {"Zr": 13.4, "Fe": 17.6, "Ir": 25.0, "Ga": 16.6, "Al": 10.2}}, "structure": {"cell": {"a": 14.712, "b": 6.42, "c": 7.384, "beta": 119.92}, "sites": [["Zr", "4b", 0, 0.2471, 0], ["Zr", "4b", 0.1177, 0.2528, 0.6129], ["Zr", "4b", 0.3065, 0.2512, 0.2259], ["Fe", "4b", 0.3078, 0.2936, 0.6126], ["Ir", "2a", 0.14, 0, 0.9434], ["Ir", "2a", 0.4717, 0, 0.2826], ["Ir", "2a", 0.6362, 0, 0.94], ["Ir", "2a", 0.9756, 0, 0.2856], ["Ga", "2a", 0.1776, 0, 0.3503], ["Ga", "2a", 0.3088, 0, 0.8759], ["Ga", "2a", 0.6653, 0, 0.3279], ["Ga", "2a", 0.808, 0, 0.8976], ["Al", "2a", 0.4383, 0, 0.6128], ["Al", "2a", 0.9505, 0, 0.6134]], "relaxed_in": "r²SCAN", "starting_structure": "a calculated one from the Open Quantum Materials Database"}, "ground_state": {"method": "r²SCAN", "program": "our DFT code", "energy_above_hull_meV_per_atom": 55, "magnetic_order": "ferromagnetic", "kind_of_order_is_decided_in_this_method": false}, "notes_on_the_results": {"notes": ["The remaining notes are on the crystal's structure and ground state.", "The crystal's relaxation began in space group Amm2 with 9 atoms in the primitive cell, and didn't keep that symmetry.", "The magnetic order is undecided, since an order that lay near or below parallel spins in rougher runs has no final run on this structure."]}, "run_times": {"this_property": ["Our DFT code, r²SCAN single point with Bader charges (36 atoms, 192 k-points, spin-polarised): 26 min on 16 vCPUs (AMD EPYC)."]}}